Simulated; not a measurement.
{"formula": "SmRhZn", "space_group": "Pnma", "property": "surface energy and work function", "of": {"face": "(0 0 1)", "termination": "Zn, with Rh at 0.45 Å beneath it as cut"}, "method": {"name": "r²SCAN on a slab", "program": "our DFT code", "known_error": "In our r²SCAN tests, work functions were 0.2 eV too low on average and up to 0.7 (37 faces of 16 crystals), and five elements' mean surface energies within 21% of measurement; compounds' are untested."}, "notes": ["The surface stress is rough: in our test on one face of a metal, it went from 0.8 to 1.9 N/m with the mesh and the thickness.", "The slab is bare and stoichiometric. A learned potential (PET-OMat) chose its cut and starting positions, from which r²SCAN relaxed it. A reconstruction may have been missed, and no other thickness was tried.", "The remaining notes are on the crystal's structure and ground state.", "Sm is calculated as trivalent, with its 4f electrons held in the core, so their moment and levels are left out. Its PAW file is pslibrary's, regenerated with an added f projector that was set by agreement with VASP."], "structure": {"cell": {"a": 7.015, "b": 4.064, "c": 8.121}, "sites": [["Sm", "4c", 0.0373, 0.25, 0.1868], ["Rh", "4c", 0.2594, 0.25, 0.8803], ["Zn", "4c", 0.1373, 0.25, 0.5638]], "relaxed_in": "r²SCAN", "starting_structure": "a calculated one from the Materials Project", "slab": {"atoms": 24, "thickness_A": 16.2, "surface_cell": {"a": 4.06, "b": 7.02, "gamma": 90.0}}}, "values": {"surface_energy_J_per_m2": 1.37, "work_function_eV": 3.92, "tensile_surface_stress_averaged_over_directions_N_per_m": 1.0, "outer_atoms_move_out_from_slab_middle_A": {"Zn": -0.09}}, "ground_state": {"method": "r²SCAN", "program": "our DFT code", "energy_above_hull_meV_per_atom": 0, "magnetic_order_without_4f_moments": "none"}, "notes_on_the_results": {"notes": ["The cut breaks 14.0 Rh–Zn (2.62 Å), 14.0 Sm–Zn (3.14 to 3.47 Å), 7.0 Sm–Rh (2.94 Å), 7.0 Sm–Sm (3.69 Å) and 7.0 Zn–Zn (2.99 Å) bonds per nm², for the two new faces together.", "Another cut of this face gives 1.41 J/m²."]}, "run_times": {"this_property": ["The learned potential PET-OMat, first guess at the structure, which DFT may not use (12 atoms): 8 s on 4 vCPUs (Intel Xeon).", "The learned potential PET-OMat, screening and relaxations of candidate slabs, 3 runs (at most 112 atoms): from 40 s (1 face) to 4.1 min (13 faces) on 16 vCPUs, summing to 5.6 min.", "Our DFT code, r²SCAN relaxation in a fixed cell, 4 runs (cell with vacuum): from 20 s (24 atoms, 45 k-points, 4 steps) to 64 s (24 atoms, 54 k-points, 5 steps) on 16 vCPUs, summing to 2.6 min.", "Our DFT code, r²SCAN single point, 7 runs: from 13 s (12 atoms, 980 k-points) to 67 s (24 atoms, 112 k-points, cell with vacuum) on 16 vCPUs, summing to 4.1 min.", "Together these used 3.3 vCPU-hours.", "These runs were for 4 cuts of its faces together."]}}